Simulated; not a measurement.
{"formula": "LaBeTiN3", "space_group": "P2_1/m", "property": "refractive index and optical absorption", "method": {"name": "r²SCAN by independent particles, moved to HSE06's gap, without excitons, local fields, phonons or spin–orbit coupling", "program": "dft", "known_error": "In our tests on 54 crystals with direct gaps over 1.2 eV, it missed the refractive index measured below the gap by 3% on average, while Abbe numbers were about a quarter too high, and absorption near the edge was often only half the measured."}, "notes": ["r²SCAN misplaces the f levels of La, so the transitions from or to them are unreliable.", "The onsets share the error of HSE06's gap. In our tests on 150 semiconductors to which it gave 1 to 4 eV, HSE06 missed the measured gap by 0.3 eV on average, and was up to about 1 eV too narrow in ionic ones."], "values": {"refractive_index_at_long_wavelengths": 3.03, "electronic_permittivity": 9.16, "refractive_index_at_589_nm": 3.35, "refractive_index_at_589_nm_by_polarisation": {"at 26° from a": 3.11, "at 43° from c": 3.38, "along b": 3.56}, "birefringence_at_long_wavelengths": 0.243, "birefringence_at_589_nm": 0.444, "abbe_number": null, "onset_of_direct_absorption_at_1_per_μm_eV": 1.3, "onset_above_band_gap_eV": 0.22, "onset_of_direct_absorption_at_10_per_μm_eV": 2.04, "direct_absorption_at_589_nm_per_μm": 11, "efficiency_of_an_ideal_solar_cell_0.5_μm_thick_by_direct_absorption_percent": 26.4}, "structure": {"cell": {"a": 6.796, "b": 3.158, "c": 6.878, "beta": 107.52}, "sites": [["La", "2e", 0.2101, 0.25, 0.2397], ["Be", "2e", 0.0859, 0.25, 0.6036], ["Ti", "2e", 0.6691, 0.25, 0.151], ["N", "2e", 0.1332, 0.25, 0.8603], ["N", "2e", 0.5448, 0.25, 0.8429], ["N", "2e", 0.8259, 0.25, 0.4655]], "relaxed_in": "r²SCAN", "starting_structure": "a calculated one from the Alexandria database"}, "ground_state": {"method": "r²SCAN", "program": "dft", "energy_above_hull_meV_per_atom": 34, "magnetic_order": "none"}, "notes_on_the_results": {"notes": ["Every transition is moved up by 0.47 eV, which makes the least direct gap 1.14 eV, as in HSE06. The band gap in HSE06 is 1.08 eV, and without phonons nothing is absorbed between the two.", "The transition across r²SCAN's least direct gap, at Γ, is forbidden or nearly so: its Kane energy 2|p|²/m is under 0.01 eV. The first transition at that point whose mean Kane energy is 1 eV or more lies 1.85 eV higher.", "Some polarisation reaches 1 per μm at 1.25 eV, and at 1.41 eV all of them do, a spread of 0.16 eV. The first polarisation lies nearly perpendicular to the ab plane and the last at 7° from a, 88° apart.", "Up to 8 eV, the mean ε₂, smoothed by 0.1 eV, has peaks of 10 at 3.3 eV, 8.6 at 5.4 eV and 8.6 at 6.5 eV.", "Light of 589 nm lies above the direct gap, so the index there is the real part of a complex one, which we haven't tested and which can change fast with the wavelength. The mean index doesn't rise from 656 nm to 486, where it is 3.44 and 3.38, so it has no Abbe number.", "Sunlight (AM1.5G) offers 44.5 mA/cm² above the band gap of 1.08 eV, of which a film 500 nm thick on a mirror, with no reflection at its front, absorbs 36.5 by direct transitions. With only the radiative loss of a perfect absorber with that gap, a film's efficiency would be 26.4%.", "The remaining notes are on the crystal's structure and ground state.", "At its size, the gap in r²SCAN is typically 20 to 40% too narrow, by our tests, and can be under half the real one."]}, "run_times": {"this_property": ["HSE06 single point with band energies (12 atoms, 120 k-points, bands at 3 k-points): 37 s on 16 vCPUs (Intel Xeon).", "HSE06 single point (12 atoms, 120 k-points): 27 s on 16 vCPUs (Intel Xeon).", "r²SCAN single point with independent-particle optics (12 atoms, 240 k-points, 120-point k-mesh for the optics, 107 bands, k·p interpolation between the k-points): 81 s on 4 vCPUs (Intel Xeon).", "r²SCAN single point with independent-particle optics (12 atoms, 240 k-points, 1 k-point for the optics, 50 empty bands): 25 s on 4 vCPUs (Intel Xeon).", "Together these used 24 vCPU-minutes."]}}